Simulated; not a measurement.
{"formula": "Ge8Se7S", "space_group": "P-1", "property": "point defect", "of": {"defect": "Co on Ge's site", "site": ["Ge", "2i", 0.3332, 0.7267, 0.6297]}, "method": {"name": "r²SCAN+rVV10 supercell at one k-point, searched from several starting structures in PBEsol, corrected for its size, and set against HSE06's band edges, with the energies of the states that are stable or nearly so from a larger supercell of 192 atoms", "program": "VASP 6.6.1, with our DFT code for the band edges and the permittivity, and pydefect 0.10.1 for the correction", "known_error": "Twenty-nine levels of Ti to Cu, nearly all in tetrahedral semiconductors, were 0.2 eV from measured ones on average, but both in gaps of over 3.5 eV were 0.8 too high; formation energies were 0.5 eV off for Schottky and Frenkel pairs, nearly all in halides, and a like calculation of neutral oxygen vacancies was 0.8 eV off; those tests had no larger supercell."}, "notes": ["Where Co has a partly filled d or f shell, its levels are less sure, since r²SCAN misplaces such a shell.", "Only the nearest neighbours are listed, so longer bonds may be left out. An element's sites are numbered in the order in which the structure lists them."], "caution": "The crystal's structure or ground state is in some doubt; see the notes after the results.", "structure": {"cell": {"a": 8.805, "b": 8.805, "c": 11.539, "alpha": 73.81, "beta": 73.65, "gamma": 62.17}, "sites": [["Ge", "2i", 0.088, 0.2162, 0.1227], ["Ge", "2i", 0.0898, 0.4721, 0.6256], ["Ge", "2i", 0.1533, 0.0244, 0.8768], ["Ge", "2i", 0.1587, 0.7781, 0.3762], ["Ge", "2i", 0.3332, 0.7267, 0.6297], ["Ge", "2i", 0.3495, 0.4641, 0.1214], ["Ge", "2i", 0.4004, 0.2845, 0.8785], ["Ge", "2i", 0.409, 0.0274, 0.3754], ["Se", "2i", 0.0305, 0.5211, 0.1459], ["Se", "2i", 0.1023, 0.0964, 0.3512], ["Se", "2i", 0.1471, 0.1537, 0.6481], ["Se", "2i", 0.2808, 0.7701, 0.1469], ["Se", "2i", 0.358, 0.3437, 0.3496], ["Se", "2i", 0.3936, 0.4076, 0.6505], ["Se", "2i", 0.4698, 0.9778, 0.8529], ["S", "2i", 0.2156, 0.7361, 0.8467]], "relaxed_in": "r²SCAN+rVV10", "starting_structure": "an ordered model of a disordered alloy, made by putting other elements into a structure from the Materials Project or the Crystallography Open Database and relaxing it with the learned potential PET-OMat"}, "values": {"host_band_gap_eV": 1.41, "stable_charges": [0, -1], "transition_levels": [{"charges": "0/-1", "above_valence_band_eV": 0.67, "below_conduction_band_eV": 0.74}], "formation_energy_with_fermi_level_at_valence_band_top_eV": {"+1": 2.16, "0": 1.51, "-1": 2.18}, "formation_energy_with_fermi_level_in_mid_gap_eV": 1.47, "growth_for_these_energies": {"favours_the_defect": "most", "chemical_potentials_from_elements_at_0_K_eV": {"Co": -0.88, "Ge": 0.0}, "in_equilibrium_with": ["the phases into which the crystal would decompose, in its place", "elemental Ge", "solid GeS₂ from the Materials Project", "solid Co₂Ge₃S₃ from the Materials Project"]}, "unpaired_electrons": {"0": 3, "-1": 2}, "capture_of_a_carrier": {"charge_before": 0, "captures": "electron", "zero_phonon_line_eV": 0.74, "relaxation_energy_eV": 0.25, "mean_phonon_energy_meV": 14, "huang_rhys_factor": 18.1, "classical_barrier_to_nonradiative_capture_eV": 0.25, "emission_peak_if_radiative_eV": 0.5, "emission_width_at_300_K_eV": 0.27}}, "ground_state": {"method": "r²SCAN+rVV10", "program": "our DFT code", "energy_above_hull_meV_per_atom": 30, "magnetic_order": "none"}, "notes_on_the_results": {"notes": ["Charges from +3 to −1 were calculated, in a supercell of 96 atoms whose images lie 12.4 Å apart. There, at one mean-value k-point, away from Γ, VASP relaxed 116 defect structures with PBEsol, and then, with r²SCAN+rVV10, the best at each charge that the defect held. A relaxation stops, often at its first step in the second functional, once it is predicted to gain under 4 meV more in the first or 8 meV in the second, and that gain is counted. One that runs out of steps may have up to 50 meV left. The size correction (after Kumagai and Oba) uses a static permittivity of 17 to 22 by axis. Each of three sites of Ge had its own search through the charges. The numbers here are for the site Ge5, on which the defect costs least in r²SCAN+rVV10, to within 0.05 eV, at a charge of 0. Of the eight sites that Ge has, only three were calculated.", "Aligned by the mean electrostatic potential, HSE06's valence-band top lies 0.14 eV below r²SCAN+rVV10's, and its conduction-band bottom 0.20 eV above r²SCAN+rVV10's, whose gap is 1.07 eV with the supercell's settings. Unless it is said below, a deep level stays put while those edges move, so its depth changes by that edge's shift.", "With r²SCAN+rVV10, VASP also relaxed the states that are stable or nearly so in a larger supercell, of 192 atoms whose images lie 16.4 Å apart, and corrected them likewise. That changed their energies by −0.06 eV at 0 and 0.00 eV at −1. The results include those changes, while the structures, the relaxation that follows a capture and any other state's energy are the first cell's. Counting from the valence-band top, the first cell alone gave (0/−1) at 0.61 eV.", "At a charge of 0, with three unpaired electrons and 88% of the atoms' spin on one Co, it has 1 S at 2.23 Å and 2 Se at 2.42 to 2.47 Å, where Ge had 1 S at 2.43 Å and 2 Se at 2.56 Å, and lies 0.5 Å off the site. At a charge of −1, with two unpaired electrons and 96% of the atoms' spin on one Co, it has 1 S at 2.18 Å and 2 Se at 2.37 Å, where Ge had 1 S at 2.43 Å and 2 Se at 2.56 Å, and lies 0.7 Å off the site.", "At a charge of +1 it or the atoms near it can rearrange, but the best such structure that was found misses being stable by 0.65 eV where it comes nearest: it has 1 S at 2.13 Å and 4 Se at 2.36 to 2.68 Å, where Ge had 1 S at 2.43 Å and 2 Se at 2.56 Å, and lies 0.6 Å off the site.", "These energies put the crystal 30 meV per atom above its competing phases of other formulas, which is within the functional's error, so it is taken as level with them, which narrows the chemical potentials' range or fixes them.", "At a charge of 0 the defect can capture an electron from the conduction-band bottom, which frees 0.74 eV. The atoms then move, by 6.3 amu^½ Å in mass-weighted distance, and give 0.25 eV to phonons, so the emission peaks at 0.50 eV. Of that relaxation, 0.05 eV is the correction for the cell's size, mostly for the ions' polarisation beyond it. The motion and its forces are only those within the cell. By the forces that set off that motion, the phonons' mean energy is 14 meV, and so the Huang–Rhys factor is 18. That makes the band 0.14 eV wide at half its height in the cold, and 0.27 eV at 300 K. The two states' parabolas cross 0.25 eV up, which is the classical barrier to capture without light. Any error in HSE06's gap passes into these energies. Stiff modes rule the phonons' mean energy, so the Huang–Rhys factor is a lower bound. This isn't the light of a transition within Co's own d or f shells, which wasn't calculated. In our tests in GaN, this method's emission peaks were 0.15 to 0.9 eV too low.", "The levels on the other sites are only for information, and are from r²SCAN+rVV10's energies in the first supercell, counted from HSE06's valence-band top. On Ge6 it costs 0.09 eV more in mid-gap, and has (0/−1) at 0.47 eV; (−1/−2) at 1.23 eV. On Ge2 it costs 0.14 eV more in mid-gap, and has (0/−1) at 0.58 eV, though that isn't settled. On Ge2 the levels aren't settled, since at a charge of +3 the whole cell rearranged. Started from the same rearrangement, the perfect supercell gains nothing that matters in PBEsol, so the rearrangement is the defect's own, and reaches too far for this cell. So a lower state on another site may have been missed.", "The remaining notes are on the crystal's structure and ground state.", "At its size, the gap in r²SCAN+rVV10 is typically 20 to 40% too narrow, by our tests, and can be under half the real one."]}, "run_times": {"this_property": ["Our DFT code, r²SCAN single point, 2 runs (32 atoms): 56 s (18 k-points) and 95 s (60 k-points) on 4 vCPUs (Intel Xeon).", "Our DFT code, r²SCAN single point with band energies (32 atoms, 18 k-points, bands at 68 k-points): 4 s on one H100 GPU.", "Our DFT code, r²SCAN single point with band energies, 2 runs (32 atoms): 54 s (32 k-points, bands at 4 k-points) and 77 s (18 k-points, bands at 52 k-points) on 4 vCPUs (Intel Xeon 6975P-C).", "Our DFT code, HSE06 single point with band energies (32 atoms, 12 k-points, bands at 9 k-points): 14 min on 32 vCPUs (Intel Xeon).", "Our DFT code, r²SCAN DFPT Γ-point phonons, permittivity and Born charges with their ground state (32 atoms, 48 k-points, 100-point k-mesh for the density and further k-points of its own for the field's response): 9.6 min on 32 vCPUs (AMD EPYC).", "pydefect, finite-size charge corrections, 127 runs: 2 to 4 s each on 4 vCPUs, summing to 4.9 min.", "Its runs, timed or not, include those on the perfect crystal, and any on an element, but not those behind its hull of competing phases."]}}